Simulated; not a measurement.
{"material": "amorphous Hf₆₇Y₃₃ oxynitride with 22% N", "nominal_atomic_percent": {"Hf": 25.25, "N": 13.71, "O": 48.6, "Y": 12.44}, "how_its_cells_were_made": "The learned potential PET-MAD-S 1.6 cooled 6 melts of about 100 atoms (starting temperature 4300 to 4500 K) at 96 to 290 K/ps, with its pressure corrected to DFT's, to 45% of their starting temperature, and then to 300 K in a few ps. VASP, in r²SCAN+rVV10 without spin, then relaxed each glass's atoms and volume at 0 K. Springs kept the hot anions from pairing. So fast a quench leaves more disorder than a real glass has, and the composition may really crystallise or unmix.", "cell": "Number 4 of 6. One cell's values scatter about the glass's.", "atoms_in_the_cell": {"Hf": 25, "N": 14, "O": 47, "Y": 12}, "structure": {"method": "A learned potential's quench, last relaxed in r²SCAN+rVV10 by our DFT code.", "cubic_cell_side_angstrom": 10.99, "positions_angstrom": {"Hf": [[1.48, 10.54, 1.34], [2.9, 9.69, 4.27], [8.75, 5.47, 7.19], [5.98, 6.74, 9.32], [8.08, 2.37, 10.4], [5.46, 3.34, 8.93], [3.77, 1.27, 6.97], [10.7, 0.34, 8.85], [9.39, 0.17, 1.57], [9.17, 9.33, 6.92], [7.88, 9.83, 10.19], [8.99, 8.98, 3.65], [2.03, 9.2, 9.15], [5.02, 3.86, 4.98], [3.54, 5.21, 7.45], [6.8, 7.93, 1.45], [0.59, 3.72, 7.23], [2.42, 4.63, 1.77], [3.04, 6.16, 4.32], [0.31, 4.32, 4.28], [7.59, 1.02, 7.24], [0.95, 5.74, 9.85], [8.35, 5.79, 3.51], [10.47, 3.18, 1.38], [8.66, 5.96, 10.62]], "N": [[7.56, 5.51, 8.85], [4.35, 3.41, 7.03], [4.53, 5.86, 5.66], [9.2, 0.49, 10.32], [10.47, 6.67, 10.86], [0.13, 9.48, 8.03], [3.41, 4.06, 3.8], [8.06, 9.59, 1.61], [4.67, 5.21, 9.07], [7.55, 7.81, 10.44], [7.38, 2.55, 8.47], [9.62, 4.1, 3.1], [7.73, 10.04, 8.16], [9.82, 7.15, 3.48]], "O": [[1.55, 5.33, 5.96], [1.25, 5.81, 3.18], [10.67, 9.6, 1.97], [2.22, 7.92, 5.13], [9.98, 4.28, 5.97], [0.67, 2.03, 8.31], [4.73, 9.13, 5.0], [5.56, 0.4, 6.97], [2.45, 0.31, 5.62], [7.16, 7.59, 3.45], [0.94, 2.65, 5.36], [1.32, 0.08, 10.06], [7.65, 5.76, 5.5], [7.76, 9.43, 5.3], [1.75, 7.15, 8.48], [1.66, 8.85, 0.11], [1.4, 0.09, 3.37], [6.28, 3.08, 10.93], [2.01, 4.31, 8.55], [7.29, 1.73, 5.44], [4.07, 1.86, 9.09], [8.67, 2.1, 1.45], [5.44, 6.56, 0.39], [4.52, 1.84, 5.05], [5.21, 9.09, 1.55], [2.36, 8.83, 2.48], [2.09, 6.2, 0.49], [9.29, 3.9, 10.75], [1.01, 3.93, 0.17], [6.48, 1.11, 2.75], [10.5, 5.06, 8.36], [3.18, 10.5, 8.05], [6.51, 4.17, 3.5], [3.96, 8.47, 9.7], [9.42, 7.33, 7.0], [9.61, 0.58, 6.94], [7.71, 5.82, 1.49], [3.72, 3.54, 0.81], [4.1, 0.0, 3.28], [3.01, 0.85, 1.03], [1.14, 3.22, 2.68], [10.45, 9.34, 5.22], [9.39, 0.49, 3.61], [5.83, 7.86, 7.68], [3.87, 6.17, 2.46], [6.16, 10.75, 10.35], [0.19, 1.26, 1.17]], "Y": [[0.41, 7.48, 1.78], [5.23, 9.81, 8.51], [7.98, 2.42, 3.56], [5.58, 4.63, 1.46], [5.89, 0.05, 4.58], [2.31, 2.19, 10.33], [2.79, 1.82, 3.66], [5.16, 0.27, 1.29], [0.65, 7.53, 6.54], [6.12, 7.55, 5.55], [3.61, 7.8, 0.82], [0.09, 0.49, 5.12]]}}, "density": {"method": "The volume that VASP's r²SCAN+rVV10 gave after the learned potential's quench.", "known_error": "It was 4% from the measured density (root mean square) in 45 oxide glasses and dense films.", "g_per_cm3": 8.1}, "thermal_conductivity": {"method": "Calculated by the harmonic theory of Allen and Feldman, in r²SCAN+rVV10 without spin, by our plane-wave PAW DFT code. That relaxed the cell's atoms again at its volume, to 0.003 eV/Å, and found its force constants by perturbation theory, at 500 eV and Γ. They were interpolated to 4×4×4 wavevectors, with the long-ranged forces of the Born charges. A mode's diffusivity sums its couplings to the others by the heat flux, and we gave that sum's delta function a Gaussian's standard deviation of 1.1 meV, which is four spacings of the lower half of the modes. The modes have Bose–Einstein statistics, and the structure is frozen at every temperature. Anharmonicity, the long free paths of sound waves, any electrons' heat and a film's interfaces are left out.", "known_error": "It usually reads low, and it failed its check on films. For about 55 bulk oxide glasses at room temperature, it gave a median 0.8 of the measured value, and 0.65 to 1.1 for eight in ten. About a quarter of those were measured as diffusivities, which we multiplied by our own heat capacities. For 19 oxide and nitride films the median was 0.8 too, but that range was 0.5 to 1.6, and it predicted the changes between one laboratory's films no better than assuming none. In–Zn and In–Ga–Zn oxides read 0.45 to 0.75, and no oxide of Hf or Zr could be checked. Other temperatures are nearly unchecked, and the cold values can be much lower still, as Si₃N₄'s was at 100 K.", "at_300_k_w_per_m_k": 0.784, "along_x_y_and_z_at_300_k_w_per_m_k": [0.751, 0.755, 0.845], "by_temperature_w_per_m_k": {"100 K": 0.4, "150 K": 0.544, "200 K": 0.652, "250 K": 0.729, "300 K": 0.784, "400 K": 0.852, "500 K": 0.889, "600 K": 0.911}}, "dielectric_response": {"method": "Perturbation theory in r²SCAN+rVV10 by our DFT code, on a shifted 2×2×2 mesh, with the ions' part from the harmonic modes at Γ. One soft mode can dominate that part in a cell.", "known_error": "These weren't themselves checked against measurements. In 356 oxide cells both constants were a median 2% above those of a method in VASP, whose static constant erred by about 25% against measured oxides. That one was 1.6 to 1.8 times too high for five of nine films with much La or Zr, and only 0.4 to 0.6 of the four highest measured constants, those of Nb₂O₅, SrTa₂O₆, LaLuO₃ and a bismuth borate.", "electronic_dielectric_constant": 4.77, "static_dielectric_constant": 18.5, "mean_born_charges_e": {"Hf": 4.63, "N": -3.08, "O": -2.56, "Y": 3.96}}, "notes_on_the_results": {"remarks": ["1 of the 6 melts showed Bragg peaks at first, and ended amorphous only when cooled again, faster."]}, "run_times": ["r²SCAN+rVV10 relaxation, perturbation theory with a field and Allen–Feldman sums in our DFT code (98 atoms): 763 s on 16 vCPUs (AMD EPYC)."]}